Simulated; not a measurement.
{"formula": "MgV2O6", "space_group": "Pbcn", "property": "point defect", "of": {"defect": "Si on V's site"}, "method": {"name": "r²SCAN supercell at one k-point, searched from several starting structures in PBEsol, relaxed in VASP, given its energies by single points in our DFT code, corrected for its size, and set against HSE06's band edges", "program": "VASP 6.6.1 for the supercells' structures, with our DFT code for their energies, our DFT code for the band edges and the permittivity, and pydefect 0.10.1 for the correction", "known_error": "Twenty-four acceptors' levels were 0.26 eV from measured ones on average, and mostly too deep; formation energies were 0.5 eV off for Schottky and Frenkel pairs, nearly all in halides, and a like calculation of neutral oxygen vacancies was 0.8 eV off. All those tests but the oxygen vacancies' had VASP's energies for the supercells, and not our DFT code's. The cells weren't relaxed again in our DFT code, which would usually change the energies only slightly. A capture's relaxation and emission peak are more sensitive to that."}, "notes": ["Charges from +3 to −1 were calculated, in a supercell of 144 atoms whose images lie 11.1 Å apart. There, at one mean-value k-point, away from Γ, VASP relaxed 19 defect structures with PBEsol, and then, with r²SCAN, the best at each charge that the defect held. A relaxation stops, often at its first step in the second functional, once it is predicted to gain under 4 meV more in the first or 8 meV in the second, and that gain is counted. One that runs out of steps may have up to 50 meV left. The size correction (after Kumagai and Oba) uses a static permittivity of 17 to 29 by axis.", "O₂ is taken as no richer than at 1000 K and 1 bar, and all else is at 0 K.", "Only the nearest neighbours are listed, so longer bonds may be left out. In such a compound of V, HSE06's gap may be too wide as well as too narrow, and the levels' depths err with it. The edges' error also passes into the formation energies of charged states, and of those with a shallow or localised carrier.", "The remaining notes are on the crystal's structure and ground state.", "A real form can lie above another if it is made at high pressure or temperature. DFT can also misrank two forms, as r²SCAN puts rutile above anatase, and hcp Co above bcc.", "In our tests on thirteen oxides of pentavalent V, the gap in r²SCAN was from 13% narrower than the measured one to 30% wider, and more often wider."], "caution": "The crystal's structure or ground state is in some doubt; see the notes after the results.", "values": {"host_band_gap_eV": 3.56, "stable_charges": [2, 0, -1], "further_charges_may_be_stable": true, "transition_levels": [{"charges": "+2/0", "above_valence_band_eV": 0.84, "below_conduction_band_eV": 2.72}, {"charges": "0/-1", "above_valence_band_eV": 1.38, "below_conduction_band_eV": 2.18}], "formation_energy_with_fermi_level_at_valence_band_top_eV": {"+2": null, "+1": null, "0": 2.66, "-1": 4.03}, "formation_energy_with_fermi_level_in_mid_gap_eV": 2.25, "growth_for_these_energies": {"favours_the_defect": "most", "chemical_potentials_from_elements_at_0_K_eV": {"Si": -6.86, "V": -5.92}, "in_equilibrium_with": ["the phases into which the crystal would decompose, in its place", "O₂ gas at 1000 K and 1 bar", "solid Mg₂V₂O₇ from the Materials Project", "solid SiO₂ from the Materials Project"]}, "unpaired_electrons": {"+2": null, "0": 1, "-1": 0}, "capture_of_a_carrier": {"charge_before": 0, "captures": "electron", "zero_phonon_line_eV": 2.18, "relaxation_energy_eV": null, "mean_phonon_energy_meV": null, "huang_rhys_factor": null, "classical_barrier_to_nonradiative_capture_eV": null, "emission_peak_if_radiative_eV": null, "emission_width_at_300_K_eV": null}}, "structure": {"cell": {"a": 13.548, "b": 5.57, "c": 4.8}, "sites": [["Mg", "4c", 0, 0.1825, 0.25], ["V", "8d", 0.1624, 0.3154, 0.7452], ["O", "8d", 0.0837, 0.1219, 0.6022], ["O", "8d", 0.0986, 0.401, 0.0476], ["O", "8d", 0.2464, 0.3617, 0.4021]], "relaxed_in": "r²SCAN", "starting_structure": "a calculated one from the Materials Project"}, "ground_state": {"method": "r²SCAN", "program": "our DFT code", "energy_above_hull_meV_per_atom": 21, "magnetic_order": "none"}, "notes_on_the_results": {"notes": ["Aligned by the mean electrostatic potential, HSE06's valence-band top lies 0.63 eV below r²SCAN's, and its conduction-band bottom 0.49 eV above r²SCAN's, whose gap is 2.45 eV with the supercell's settings. Unless it is said below, a deep level stays put while those edges move, so its depth changes by that edge's shift.", "The formation energies and levels are from single points in our DFT code with r²SCAN, at the same k-point, on the structures that VASP relaxed: the perfect cell's and the defect's at charges of +3, +2, +1, 0 and −1. The elements' energies are our DFT code's too, as the chemical potentials are. The structures, the spins, the orbitals that decide which states count and the relaxation that follows a capture are VASP's. So are r²SCAN's own gap and band edges above, and the energy by which the perfect crystal traps a carrier, which therefore compares only roughly with the energies here.", "The level (+2/0) takes more than one electron at once, but a charge between may be stable, so a negative U isn't shown.", "At a charge of −1, it has 5 O at 1.64 to 1.86 Å, where V had 5 O at 1.66 to 2.03 Å. At a charge of 0, with one unpaired electron and 71% of the atoms' spin on one O, it has 6 O at 1.73 to 1.88 Å, where V had 5 O at 1.66 to 2.03 Å, and lies 0.3 Å off the site. At a charge of +2, with one unpaired electron and 82% of the atoms' spin on two O, it has 6 O at 1.66 to 1.91 Å, where V had 4 O at 1.66 to 2.02 Å, and lies 0.6 Å off the site, and one O atom has moved 0.8 Å off its site.", "These energies put the crystal 9 meV per atom above its competing phases of other formulas, which is within the functional's error, so it is taken as level with them, which narrows the chemical potentials' range or fixes them.", "At a charge of 0 the defect can capture an electron from the conduction-band bottom, which frees 2.18 eV. The energy that the atoms then give to phonons is too sensitive to the small forces that were left on the initial structure, so it isn't given, and nor is what follows from it. Any error in HSE06's gap passes into these energies. The electron is taken from its band's edge, though by this method it first traps itself in this crystal, by 0.48 eV, which would lower the zero-phonon line by as much.", "With two or more holes, this defect may have a lower structure than the search found, since two O atoms can then bond, and not every pair was tried. So the values that this is likeliest to change aren't given, and the others are for the structures that were found.", "The remaining notes are on the crystal's structure and ground state.", "The crystal lies 21 meV per atom above another structure of this formula, one built by analogy with a form of NiV₂O₆, in space group C2/c.", "Another structure of this formula, a measured one (COD 1522587) in space group C2/m, lies 8 meV per atom below the crystal."]}, "run_times": {"this_property": ["Our DFT code, r²SCAN single point, 7 runs: from 20 s (36 atoms, 24 k-points) to 6.3 min (144 atoms, 1 k-point, spin-polarised) on 4 vCPUs, summing to 23 min.", "Our DFT code, HSE06 single point with band energies (36 atoms, 24 k-points, bands at 2 k-points): 2.7 min on 16 vCPUs (AMD EPYC).", "Our DFT code, r²SCAN single point with band energies (36 atoms, 64 k-points, bands at 4 k-points): 12 s on 16 vCPUs (AMD EPYC).", "Our DFT code, r²SCAN DFPT Γ-point phonons, permittivity and Born charges with their ground state (36 atoms, 40 k-points, further k-points of its own for the field's response): 2.1 min on 16 vCPUs (AMD EPYC).", "pydefect, finite-size charge corrections, 22 runs: 2 to 4 s each on 4 vCPUs, summing to 62 s.", "Its runs, timed or not, include those on the perfect crystal, and any on an element, but not those behind its hull of competing phases."]}}